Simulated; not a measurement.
{"fragment": "Ta(CH3)3Cl", "formula": "TaC3H9Cl", "face": "TaSi₂(10-12)", "about": "Part of a network of reactions for the thermal atomic layer deposition of TaSi2 on itself. The slab was cut from the crystal at rev-vdW-DF2's lattice (a = 4.800, c = 6.586 Å), and is 7.6 Å thick, with its lowest 52% of atoms held and Si outermost. In rev-vdW-DF2 it had the lowest surface energy of 24 endings of 6 low-index faces that aren't polar, each in its smallest cell, at chemical potentials midway between those of the film's equilibria with its two neighbouring solids. In rev-vdW-DF2's tests of this slab with Cl, CO and an adatom, a finer k-mesh than the energies' moved an energy of adsorption by up to 0.009 eV (0.6%), a wider cell (where the site was the same) by 0.01 eV (0.7%), and more held layers by 0.06 eV (3.8%), where the percentages are of those energies' mean size.", "method": "Plane-wave PAW DFT. rev-vdW-DF2 made the structures and vibrations, from starts that learned potentials proposed, and r²SCAN+rVV10, optB88-vdW and RPBE are single points on those structures. optB88-vdW is close kin to rev-vdW-DF2, so their agreement shows little, and RPBE has no dispersion, so it binds large fragments too weakly. A star marks what is adsorbed. Each fragment is alone in its cell on a clean face, where a film that grows is crowded and rough. Energies are electronic, with no zero-point energy unless they say so. The slab is Ta27Si60, with its lowest 45 atoms held, in a cell of 1.53 nm² by 25 Å, with a dipole correction. Its k-mesh is 2×2 shifted for structures and 3×3 shifted for energies, which are extrapolated from a Gaussian smearing of 0.2 eV. Each energy had a search for lower electronic states. rev-vdW-DF2's also tested for a magnet, and the other methods have spin only where it found one. Free molecules and solids were relaxed in rev-vdW-DF2 too, in cells and meshes of their own, and each method has one cutoff for them and the slab. Atoms count as bonded within 1.22 times the sum of their covalent radii plus 0.1 Å, and hollows of different stacking aren't told apart. Wavenumbers are with the slab held still, so by the reduced mass the stretch of a bond to one of its atoms is too low, by up to about half where that atom is much the lighter.", "search": "The learned potential PET-MAD relaxed 112 starts, which were made by docking it at random sites. It then tried 96 changes to the lowest. Another learned potential relaxed 144 more starts. DFT relaxed 5 of the proposed structures.", "known_errors": ["Against 9 binding energies of H, O and small molecules on Ru, Rh and Ir, derived from measurements, the mean absolute error was 0.33 eV (29% of the mean size) in rev-vdW-DF2, 0.49 (43%) in r²SCAN+rVV10, 0.33 (29%) in optB88-vdW and 0.29 (25%) in RPBE. In rev-vdW-DF2, all of them were too strong. RPBE's error is mostly that of NH₃ and two alkanes, which it binds too weakly or not at all. In rev-vdW-DF2, 7 differences between them of over 0.2 eV (0.61 on average) were 25% off, and 100% had the right sign. So rev-vdW-DF2 missed our pass mark (0.2 eV and 25%, with differences under 50% off and 85% right in sign). Trends between faces are barely tested. No measured case had a halogen, a precursor or a large ligand, or was on Mo or a compound.", "In all 26 whole reactions that were checked against tabulated enthalpies (of metal halides, carbonyls and RuO₄), all four methods put the way from the gaseous precursor to the film too far uphill, by a mean 1.6 to 1.9 eV a molecule (47% to 57% of the mean size). Their spread doesn't show this error, and how it's shared among the steps is unknown.", "A random 75 early fragments were searched again, about three times as hard and from another seed. In rev-vdW-DF2 that found a state over 0.1 eV lower (3% of a mean formation energy) in 6 of them, by at most 0.8 eV. The larger ones among them had had about 50 to 65 starts on PET-MAD, where later ones have 112."], "first_starts_that_became_something_else_on_PET-MAD": {"Ta(CH3)2Cl* + CH3*": 32, "Ta(CH3)3* + Cl*": 3, "Ta(CH3)Cl* + 2 CH3*": 1}, "formation_energy_eV": {"reaction": "Ta(solid) + 3 CH4(g) + HCl(g) → Ta(CH3)3Cl* + 2 H2(g)", "rev-vdW-DF2": 0.85, "r²SCAN+rVV10": 0.75, "optB88-vdW": 0.78, "RPBE": 2.25, "range": "1.50 eV, 130% of their mean size (0.10 eV without RPBE)", "signs": "agree"}, "in_rev-vdW-DF2": {"bonded": "Ta to 5 Si and 2 Ta; C to 1 Ta; H to 1 Ta; Cl to 1 Si", "bonds_to_the_slab_Å": {"Ta1–Si(s)": [2.72, 2.72, 2.86, 3.04, 3.08], "Ta1–Ta(s)": [3.14, 3.44], "C10–Ta(s)": [2.51], "H11–Ta(s)": [2.08], "Cl14–Si(s)": [2.19]}, "own_bonds_Å": {"Ta1–C2": 2.22, "Ta1–C6": 2.23, "Ta1–C10": 2.28, "C10–H11": 1.15, "Ta1–Cl14": 2.92}, "bader_charge_e": -0.39, "bader_charges_e": {"Ta1": 1.68, "C2": -0.42, "C6": -0.44, "C10": -0.51, "Cl14": -0.69}, "work_function_eV": {"clean": 4.94, "with_it": 4.82}, "d_band_centre_of_the_bonded_atoms_when_clean_eV": 0.62, "largest_move_of_a_slab_atom_Å": 0.36, "poses_and_their_eV_above_it_on_the_structures_mesh": [["Ta to 5 Si and 2 Ta; C to 1 Ta; H to 1 Ta; Cl to 1 Si", 0.0], ["Ta to 3 Si and 2 Ta; C to 1 Si; Cl to 1 Ta", 0.14], ["Ta to 3 Si and 3 Ta; C to 1 Ta (×2); H to 1 Ta (×2); Cl to 1 Ta", 0.14]], "structure_Å": "Ta1 0.00 0.00 1.18; C2 -0.03 1.59 2.74; H3 0.71 2.39 2.57; H4 -1.00 2.07 2.88; H5 0.25 1.08 3.68; C6 0.44 -1.73 2.52; H7 1.45 -2.16 2.37; H8 -0.28 -2.56 2.57; H9 0.43 -1.24 3.51; C10 -2.13 -0.45 1.85; H11 -3.15 -0.58 1.33; H12 -2.09 -1.34 2.50; H13 -2.37 0.44 2.45; Cl14 2.73 0.42 2.13; Si(s) -0.08 0.16 -1.54; Ta(s) 0.71 2.72 -0.80; Ta(s) -2.45 -0.78 -0.62; Si(s) 1.74 -1.34 -0.65; Si(s) 2.58 1.15 0.06; Si(s) -0.81 -2.68 -0.10; Si(s) -1.66 1.79 -0.02"}, "doubts": ["Some of these results are doubtful; see the notes after them."], "notes_on_the_results": {"doubts": ["In DFT 2 of its 5 starts didn't stay whole, and the lowest of those became Ta(CH3)2Cl* + CH3*, so this minimum may be a high and short-lived one, whose energy is no guide to how strongly the face binds it."]}, "run_times": ["a search for a fragment's poses with the learned potential PET-MAD (101 atoms): 934 s on 16 vCPUs (AMD EPYC).", "relaxations with a learned potential, and not DFT (101 atoms): 29 s on one shared H100.", "rev-vdW-DF2 relaxation of a slab, 6 runs (87 to 101 atoms): 36 to 584 s each on 16 vCPUs (AMD EPYC).", "rev-vdW-DF2 single point on a slab, with a search for lower electronic states, 3 runs (87 to 101 atoms): 24 to 328 s each on 16 vCPUs (AMD EPYC).", "r²SCAN+rVV10 single point on a slab, with a search for lower electronic states, 2 runs (87 to 101 atoms): 135 to 360 s each on 16 vCPUs (AMD EPYC, Intel Xeon).", "optB88-vdW single point on a slab, with a search for lower electronic states, 2 runs (87 to 101 atoms): 43 to 94 s each on 16 vCPUs (AMD EPYC).", "RPBE single point on a slab, with a search for lower electronic states, 2 runs (87 to 101 atoms): 48 to 141 s each on 16 vCPUs (AMD EPYC, Intel Xeon).", "rev-vdW-DF2 force constants of an adsorbate by finite differences in the DFT code, 3 runs (101 atoms): 552 to 795 s each on 16 vCPUs (AMD EPYC, Intel Xeon)."]}